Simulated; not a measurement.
{"material": "Cmcm FeAl₆(100) on P2₁3 CoSi(110)", "family": "joints between two conductors", "design": {"substrate": "CoSi", "film": "FeAl6", "fit": 1}, "method": "One abrupt interface between two stoichiometric slabs in vacuum, at 0 K, with the film strained to the substrate. Indices are on the axes of each space group's standard setting. Each crystal was relaxed beforehand in r²SCAN+rVV10 in VASP. The learned potential PET-MAD ranked its faces and endings, and with D3 chose the arrangement, and but for magnetic metals and some other magnets set the film's thinning and inner displacements and each slab's far face, which DFT holds as they are. r²SCAN+rVV10 in our DFT code (PAW, 480 eV, dipole correction) relaxed up to 6 Å on each side of the interface, and the same atoms of each slab alone, for up to three pairs of endings. The values are those of the pair with the highest work of separation less the cost of its two cuts, which is the potential's less what the bare slabs gain in DFT.", "check_against_measurements": {"summary": "The works were compared with published values for 30 pairs. The 6 pairs of solid elements, whose values rest on estimated surface energies, were 0.27 J/m² off (root mean square), but the 24 of a metal on a carbide, nitride or boride, mostly measured as liquid drops and then raised by 28% (the median by which the solid metals' calculated surface energies exceed their liquids' measured surface tensions), were 1.3 J/m² too high on average, and their differences hardly beat predicting none (1.15 against 1.26 J/m²). The work functions of 41 faces, nearly all of elements, were 0.31 eV off, and 0.11 eV too low on average. Works between other compounds, and the distance, are unchecked. About a fifth of the library was added after this comparison: most of its magnets, ordered alloys and semimetals, every crystal of over 24 atoms, and those with Pr, Nd or a noble gas.", "properties": {"work of separation": {"bar": "missed, with an error in a change of 1.18 J/m², against a bar of 0.45 and 1.44 for predicting no change", "least_change_taken_as_resolved": "1.45 J/m²"}, "contact potential": {"bar": "missed, with an error in a change of 0.41 eV, against a bar of 0.30 and 0.82 for predicting no change", "least_change_taken_as_resolved": "0.45 eV"}}}, "warnings": ["Nothing tests how far the two crystals would react in time, or whether this interface could be grown. Other faces, endings or oxygen contents can give very different values."], "caution": "Some of these results are doubtful; see the notes after them.", "substrate": {"formula": "CoSi", "space_group": "P2_13", "lattice_lengths_A": [4.376, 4.376, 4.376], "face": "(110)", "cells_in_the_ending": 1, "outer_planes_before_relaxing": "Si, CoSi at 0.6 Å, Co₂ at 1.4 Å, CoSi at 2.1 Å", "on_the_relaxed_bare_face": "each element's outermost atom lies at a depth of 0.0 Å for Si and 0.6 Å for Co", "bare_work_function_eV": 5.1}, "film": {"formula": "FeAl6", "space_group": "Cmcm", "lattice_lengths_A": [7.368, 6.39, 8.665], "face": "(100)", "cells_in_the_ending": 1, "outer_planes_before_relaxing": "Al₄, Fe₂Al₄ at 1.3 Å, Al₄ at 2.7 Å", "on_the_relaxed_bare_face": "each element's outermost atom lies at a depth of 0.0 Å for Al and 1.3 Å for Fe", "note": "The lattice lengths are the unstrained crystal's, and the bare levels the strained film's.", "bare_work_function_eV": 3.99}, "fit": "1 cell of FeAl₆(100) on 2 of CoSi(110), with [010] along [1-10], in 54.2 Å² and 120 atoms; the film is strained by +1.0% and −3.2% in the plane and +0.8% along its normal", "values": {"work_of_separation_J_per_m2": 2.95, "shortest_distance_across_A": 2.28, "contact_potential_eV": -1.11}, "standard_errors": {}, "definitions": {"work_of_separation_J_per_m2": "The energy to part the interface into two relaxed slabs, with the film still strained.", "shortest_distance_across_A": "The shortest distance between an atom of the substrate and one of the film.", "contact_potential_eV": "The film's work function less the substrate's, on the bare faces that join."}, "search": ["the learned potential PET-MAD, with D3's dispersion, relaxed 32 placings, and has a work of separation of 3.28 J/m² for this one", "CoSi ends, before relaxing and in one cell of its face, in Si, CoSi at 0.6 Å, Co₂ at 1.4 Å, CoSi at 2.1 Å", "FeAl₆ ends, before relaxing and in one cell of its face, in Al₄, Fe₂Al₄ at 1.3 Å, Al₄ at 2.7 Å"], "other_endings": [], "bonding": "shortest distance across 2.28 Å (Fe–Si, the film's atom first); contacts within 1.17 times their covalent radii and 0.7 Å of both atoms' shortest: Fe–Si 3.7 per nm² at 2.28–2.38 Å, Al–Co 22.2 per nm² at 2.31–2.75 Å, Al–Si 18.5 per nm² at 2.48–2.67 Å, Fe–Co 1.8 per nm² at 2.97 Å", "structure": {"cell_A": [[0.0, 6.188, 0.0], [-8.752, 0.0, 0.0], [0.0, 0.0, 40.32]], "symbols": "Si Co Si Co Co Co Si Si Si Co Si Co Co Co Si Si Si Co Si Co Co Co Si Si Si Co Si Co Co Co Si Si Si Co Si Co Co Co Si Si Si Co Si Co Co Co Si Si Si Co Si Co Co Co Si Si Si Co Si Co Co Co Si Si Al Al Al Al Fe Fe Al Al Al Al Al Al Al Al Al Al Al Al Fe Fe Al Al Al Al Al Al Al Al Al Al Al Al Fe Fe Al Al Al Al Al Al Al Al Al Al Al Al Fe Fe Al Al Al Al Al Al Al Al", "substrate_atoms": 64, "positions_from_the_learned_potential_A": [[-1.73, 6.06, 7.0], [-3.89, 5.53, 7.57], [-2.64, 3.65, 7.56], [-0.49, 3.16, 8.22], [-2.63, 1.53, 8.39], [-1.72, 5.31, 9.13], [-0.4, 1.01, 8.89], [-3.97, 4.65, 9.64], [-1.78, 3.07, 10.01], [-3.91, 2.43, 10.6], [-2.6, 0.59, 10.58], [-0.47, 0.0, 11.25], [-2.65, 4.64, 11.5], [-1.72, 2.2, 12.14], [-0.41, 4.06, 12.13], [-3.97, 1.55, 12.7], [-1.78, 0.0, 13.09], [-3.91, 5.53, 13.67], [-2.6, 3.67, 13.67], [-0.47, 3.09, 14.32], [-2.65, 1.55, 14.56], [-1.75, 5.3, 15.21], [-0.42, 0.97, 15.2], [-3.95, 4.65, 15.81], [-1.78, 3.12, 16.19], [-3.9, 2.45, 16.73], [-2.59, 0.57, 16.8], [-0.44, 0.03, 17.36], [-2.7, 4.66, 17.75], [-1.7, 2.25, 18.29], [-0.43, 4.15, 18.32], [-3.93, 1.64, 18.85], [-6.1, 6.06, 7.0], [-8.27, 5.53, 7.57], [-7.01, 3.65, 7.56], [-4.86, 3.16, 8.22], [-7.01, 1.53, 8.39], [-6.1, 5.31, 9.13], [-4.78, 1.01, 8.89], [-8.34, 4.65, 9.64], [-6.16, 3.07, 10.01], [-8.29, 2.43, 10.6], [-6.97, 0.59, 10.58], [-4.84, 0.0, 11.25], [-7.03, 4.64, 11.5], [-6.1, 2.2, 12.14], [-4.79, 4.06, 12.13], [-8.34, 1.55, 12.7], [-6.15, 0.0, 13.09], [-8.29, 5.54, 13.67], [-6.97, 3.67, 13.67], [-4.83, 3.09, 14.32], [-7.03, 1.54, 14.55], [-6.08, 5.29, 15.2], [-4.78, 0.96, 15.2], [-8.37, 4.64, 15.76], [-6.17, 3.06, 16.14], [-8.3, 2.42, 16.75], [-6.98, 0.56, 16.73], [-4.81, 0.0, 17.42], [-7.07, 4.57, 17.56], [-6.11, 2.18, 18.28], [-4.87, 4.04, 18.2], [-8.39, 1.53, 18.94], [-7.11, 0.02, 33.28], [-2.73, 2.75, 33.28], [-4.92, 4.48, 33.32], [-0.54, 4.48, 33.32], [-2.73, 4.74, 31.97], [-7.1, 4.21, 31.96], [-3.99, 0.54, 32.32], [-5.84, 2.22, 32.31], [-8.37, 2.22, 32.31], [-1.47, 0.54, 32.31], [-4.92, 4.48, 30.76], [-0.54, 4.48, 30.76], [-2.73, 2.69, 30.65], [-7.1, 0.07, 30.65], [-7.11, 3.13, 29.77], [-2.73, 5.81, 29.77], [-4.92, 1.38, 29.7], [-0.54, 1.38, 29.69], [-2.74, 1.61, 28.36], [-7.1, 1.15, 28.36], [-4.03, 3.58, 28.36], [-5.81, 5.37, 28.36], [-8.39, 5.36, 28.36], [-1.44, 3.6, 28.36], [-4.92, 1.38, 27.05], [-0.54, 1.38, 27.05], [-2.73, 5.76, 27.0], [-7.11, 3.19, 27.0], [-7.11, 0.09, 26.01], [-2.73, 2.67, 26.01], [-4.92, 4.47, 25.96], [-0.54, 4.47, 25.96], [-2.74, 4.68, 24.61], [-7.13, 4.24, 24.69], [-3.95, 0.52, 24.68], [-5.82, 2.23, 24.67], [-8.43, 2.27, 24.71], [-1.38, 0.46, 24.57], [-4.9, 4.5, 23.42], [-0.63, 4.29, 23.35], [-2.84, 2.67, 23.17], [-7.49, 0.18, 23.36], [-7.12, 3.08, 22.46], [-2.6, 5.74, 22.28], [-4.97, 1.13, 22.29], [-0.68, 1.7, 21.85], [-2.95, 1.53, 20.89], [-7.25, 1.24, 20.96], [-4.76, 3.13, 20.77], [-6.15, 5.28, 21.41], [-8.71, 5.37, 21.07], [-2.08, 3.67, 20.27], [-6.43, 6.14, 19.14], [-1.68, 0.1, 19.4], [-3.98, 5.59, 19.98], [-7.25, 3.54, 19.86]], "relaxed_positions_A": [[-1.73, 6.06, 7.0], [-3.89, 5.53, 7.57], [-2.64, 3.65, 7.56], [-0.49, 3.16, 8.22], [-2.63, 1.53, 8.39], [-1.72, 5.31, 9.13], [-0.4, 1.01, 8.89], [-3.97, 4.65, 9.64], [-1.78, 3.07, 10.01], [-3.91, 2.43, 10.6], [-2.6, 0.59, 10.58], [-0.47, 0.0, 11.25], [-2.65, 4.64, 11.5], [-1.72, 2.2, 12.14], [-0.41, 4.06, 12.13], [-3.97, 1.55, 12.7], [-1.78, 0.0, 13.09], [-3.91, 5.54, 13.68], [-2.61, 3.67, 13.69], [-0.47, 3.1, 14.32], [-2.65, 1.55, 14.58], [-1.75, 5.29, 15.25], [-0.42, 0.98, 15.2], [-3.94, 4.66, 15.82], [-1.78, 3.12, 16.21], [-3.91, 2.47, 16.76], [-2.59, 0.58, 16.82], [-0.43, 0.03, 17.38], [-2.7, 4.67, 17.82], [-1.68, 2.26, 18.35], [-0.44, 4.17, 18.37], [-3.91, 1.66, 18.87], [-6.1, 6.06, 7.0], [-8.27, 5.53, 7.57], [-7.01, 3.65, 7.56], [-4.86, 3.16, 8.22], [-7.01, 1.53, 8.39], [-6.1, 5.31, 9.13], [-4.78, 1.01, 8.89], [-8.34, 4.65, 9.64], [-6.16, 3.07, 10.01], [-8.29, 2.43, 10.6], [-6.97, 0.59, 10.58], [-4.84, 0.0, 11.25], [-7.03, 4.64, 11.5], [-6.1, 2.2, 12.14], [-4.79, 4.06, 12.13], [-8.34, 1.55, 12.7], [-6.15, 0.0, 13.09], [-8.3, 5.55, 13.67], [-6.98, 3.67, 13.68], [-4.83, 3.1, 14.33], [-7.02, 1.54, 14.58], [-6.09, 5.29, 15.23], [-4.78, 0.97, 15.22], [-8.36, 4.65, 15.77], [-6.18, 3.06, 16.17], [-8.32, 2.44, 16.78], [-6.98, 0.57, 16.75], [-4.8, 0.02, 17.45], [-7.09, 4.57, 17.6], [-6.1, 2.18, 18.34], [-4.88, 4.05, 18.2], [-8.37, 1.51, 18.95], [-7.15, -0.02, 33.35], [-2.77, 2.72, 33.35], [-4.96, 4.45, 33.39], [-0.58, 4.44, 33.39], [-2.77, 4.71, 32.04], [-7.15, 4.18, 32.03], [-4.03, 0.51, 32.39], [-5.89, 2.19, 32.38], [-8.41, 2.19, 32.38], [-1.51, 0.51, 32.38], [-4.96, 4.44, 30.83], [-0.59, 4.44, 30.83], [-2.77, 2.66, 30.73], [-7.15, 0.04, 30.72], [-7.15, 3.1, 29.84], [-2.77, 5.78, 29.84], [-4.96, 1.35, 29.77], [-0.58, 1.35, 29.77], [-2.78, 1.58, 28.43], [-7.14, 1.12, 28.43], [-4.07, 3.55, 28.43], [-5.85, 5.33, 28.43], [-8.44, 5.33, 28.43], [-1.48, 3.56, 28.43], [-4.96, 1.35, 27.12], [-0.59, 1.35, 27.13], [-2.77, 5.73, 27.07], [-7.15, 3.15, 27.07], [-7.15, 0.06, 26.08], [-2.77, 2.63, 26.08], [-4.96, 4.44, 26.03], [-0.59, 4.44, 26.03], [-2.78, 4.66, 24.69], [-7.16, 4.21, 24.76], [-3.99, 0.49, 24.74], [-5.87, 2.2, 24.74], [-8.48, 2.25, 24.76], [-1.42, 0.43, 24.61], [-4.93, 4.46, 23.47], [-0.65, 4.29, 23.39], [-2.86, 2.67, 23.2], [-7.5, 0.14, 23.41], [-7.13, 3.09, 22.51], [-2.64, 5.69, 22.31], [-4.98, 1.13, 22.35], [-0.69, 1.69, 21.89], [-2.95, 1.52, 20.94], [-7.23, 1.22, 21.02], [-4.78, 3.11, 20.82], [-6.13, 5.28, 21.45], [-8.72, 5.37, 21.1], [-2.11, 3.68, 20.32], [-6.42, 6.15, 19.16], [-1.67, 0.11, 19.41], [-3.97, 5.58, 20.0], [-7.25, 3.52, 19.89]], "largest_force_eV_per_A": 0.014}, "notes_on_the_results": {"warnings": ["The joined cell has rearranged, moving an atom of Al in FeAl₆ by 2.1 Å, and another search could end elsewhere."]}, "run_times": ["structure search with the learned potential PET-MAD and D3 (120 atoms): 276 s on 16 vCPUs (AMD EPYC).", "r²SCAN+rVV10 relaxation of a slab in our DFT code, 3 runs (56 to 120 atoms): 50 to 225 s each on 16 vCPUs (AMD EPYC, Intel Xeon).", "r²SCAN+rVV10 single point of a slab in our DFT code, 3 runs (56 to 120 atoms): 40 to 143 s each on 16 vCPUs (AMD EPYC, Intel Xeon)."]}